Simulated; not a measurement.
{"formula": "Dy2Mn12P7", "space_group": "P-6", "property": "electric field gradients and quadrupole couplings", "method": {"name": "r²SCAN", "program": "our DFT code", "known_error": "In our tests on 74 crystals, none a known magnet or with a U, 83 quadrupole couplings lay typically 10% from the measured ones, but small ones can be far off, and in four salts with nearly degenerate d orbitals Fe's Mössbauer splittings were mostly 1.6 to 3 times too large."}, "notes": ["The gradients are for atoms at rest. Vzz is the tensor's principal value of largest size. A coupling is the size of eQVzz/h, for the isotope's tabulated quadrupole moment Q (Stone, IAEA, INDC(NDS)-0833, 2021). A site's number counts its element's sites in the structure's order.", "In our tests on five metals of lanthanides with 4f in the core, each relaxed in both codes, our DFT code's and VASP's gradients at atoms other than the lanthanide and Pt differed by up to a quarter, and small ones and their asymmetries by more.", "Any hyperfine field from the 4f moments of Dy is left out.", "The remaining notes are on the crystal's structure and ground state.", "Dy is calculated as trivalent, with its 4f electrons held in the core, so their moment and levels are left out. Its PAW file is pslibrary's, regenerated with an added f projector that was set by agreement with VASP.", "r²SCAN can give a metal moments that are too large, or that the real one lacks, and can choose the wrong order.", "r²SCAN's large moments on Mn made several metals' volumes over 5% too large in our tests."], "caution": "Some of these results are doubtful; see the notes after them.", "values": {"sites": {"Dy1": {"Vzz_1e21_V_per_m2": null}, "Dy2": {"Vzz_1e21_V_per_m2": null}, "Mn1": {"Vzz_1e21_V_per_m2": 1.7, "asymmetry": 0.07, "Vzz_axis": "at right angles to c", "isotope": "55Mn", "quadrupole_coupling_size_MHz": 13.5, "highest_NQR_line_MHz": 4.06}, "Mn2": {"Vzz_1e21_V_per_m2": -2.0, "asymmetry": 0.93, "Vzz_axis": "at right angles to c", "isotope": "55Mn", "quadrupole_coupling_size_MHz": 15.9, "highest_NQR_line_MHz": 4.26}, "Mn3": {"Vzz_1e21_V_per_m2": 3.5, "asymmetry": 0.1, "Vzz_axis": "at right angles to c", "isotope": "55Mn", "quadrupole_coupling_size_MHz": 27.9, "highest_NQR_line_MHz": 8.36}, "Mn4": {"Vzz_1e21_V_per_m2": 1.27, "asymmetry": 0.73, "Vzz_axis": "at right angles to c", "isotope": "55Mn", "quadrupole_coupling_size_MHz": 10.1, "highest_NQR_line_MHz": 2.81}, "P1": {"Vzz_1e21_V_per_m2": 3.46, "asymmetry": 0.11}, "P2": {"Vzz_1e21_V_per_m2": 1.62, "asymmetry": 0.26}, "P3": {"Vzz_1e21_V_per_m2": 1.53, "asymmetry": 0.72}}}, "structure": {"cell": {"a": 9.639, "c": 3.673}, "sites": [["Dy", "1a", 0, 0, 0], ["Dy", "1d", "1/3", "2/3", 0.5], ["Mn", "3j", 0.0986, 0.3821, 0], ["Mn", "3j", 0.3917, 0.2178, 0], ["Mn", "3k", 0.0511, 0.7645, 0.5], ["Mn", "3k", 0.5356, 0.1046, 0.5], ["P", "1e", "2/3", "1/3", 0], ["P", "3j", 0.0833, 0.6209, 0], ["P", "3k", 0.2485, 0.0445, 0.5]], "relaxed_in": "r²SCAN", "starting_structure": "a calculated one from the Materials Project"}, "ground_state": {"method": "r²SCAN", "program": "our DFT code", "energy_above_hull_meV_per_atom": 0, "magnetic_order_without_4f_moments": "antiferromagnetic"}, "notes_on_the_results": {"notes": ["In 10²¹ V/m², Vzz comes out as −1.35 (asymmetry 0.17) at Dy1 and +0.36 (asymmetry 0.07) at Dy2. That isn't given as a value, since the 4f electrons are frozen as a round shell, which leaves out their own gradient.", "By Löwdin's projections, Mn1's d orbitals hold 5.84 electrons, and dxy + dx²−y² − (dxz + dyz)/2 − dz² is +0.13, with z along the axis of Vzz; Mn2's d orbitals hold 5.87 electrons, and dxy + dx²−y² − (dxz + dyz)/2 − dz² is −0.06, with z along the axis of Vzz; Mn3's d orbitals hold 5.91 electrons, and dxy + dx²−y² − (dxz + dyz)/2 − dz² is +0.17, with z along the axis of Vzz. These counts move charge from anions to cations, so they compare only between sites with like neighbours, and to about 0.03 electron. A positive imbalance makes Vzz more positive, but uneven p orbitals, which aren't counted, often outweigh it.", "At P1, P2 and P3, a coarser mesh of k-points may change the gradient by up to a quarter, or by 0.04 × 10²¹ V/m² where it is small.", "The gradients are those of the magnetic state, whose order, uneven filling of the orbitals or slight distortion can give a site a gradient or an asymmetry that the structure's symmetry forbids. Where it makes a site's atoms differ, the largest is given. Vzz runs from −1.63 to +1.70 at Mn1, from −2.00 to +1.20 at Mn2, from +1.61 to +3.50 at Mn3, from −1.27 to +1.27 at Mn4, from −0.76 to +1.62 at P2 and from −1.37 to +1.53 at P3. An NQR line leaves out the hyperfine field of that order, which would split it.", "Where the asymmetry is near 1, Vzz's sign and axis say little.", "The remaining notes are on the crystal's structure and ground state.", "A non-collinear magnetic order, of which none was calculated, is likely to be lower.", "In its magnetic order, a distortion strains the crystal by up to 0.3% and shifts atoms by up to 0.04 Å, which is averaged out in the structure that is given."]}, "run_times": {"this_property": ["Our DFT code, r²SCAN single point with electric field gradients, 2 runs (42 atoms, spin-polarised): 5.5 min (96 k-points) and 10 min (168 k-points) on 16 vCPUs (AMD EPYC).", "Our DFT code, r²SCAN single point (42 atoms, 160 k-points, spin-polarised): 17 min on 16 vCPUs (AMD EPYC).", "Together these used 8.8 vCPU-hours."]}}